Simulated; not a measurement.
{"material": "amorphous SiO₂/largely crystalline HfO₂ with an oxide layer of 75% Tl and 25% Sc", "family": "dipole layers between amorphous silica and largely crystalline hafnia", "design": {"dopant": "Sc", "codopant": "Tl", "share": 75}, "added_cations_1e14_per_cm2": {"Sc": 1.81, "Tl": 5.44}, "method": "Learned potentials made this structure. NEP89 quenched the two films, and PET-MAD relaxed them, and then, with every mass set to 25 u, melted the middle of the stack at 5000 K, held it at 3200 K for 4.5 ps, cooled it to 1400 K in 9 ps and then to 100 K, and relaxed it. r²SCAN at 500 eV (PAW, Γ point, dipole correction) then relaxed it for up to 12 steps, towards 0.12 eV/Å. Atoms tagged 0 stayed where the potentials put them, and those tagged 2 moved as one body. The undoped stacks' and crystalline oxides' values were calculated beforehand in the DFT code, with the same PAW files. A threshold shift is the vacuum step of a blank, which is the same stack with a layer of HfO₂, less this stack's.", "check_against_measurements": "This method missed its check: for six elements, differences between mean shifts were 0.32 V off, where 0.25 was allowed and predicting no change gives 0.44. That supports a large change's direction, and not its size. The other quantities are unchecked. Measured with Sc alone, in other stacks: −0.05 V for a whole film of its oxide, with fixed charge taken out (Adachi et al., ECS Transactions 11(4), 157, 2007). No measured shift was compared for Tl.", "limits": "There is no silicon channel, gate metal or fixed charge, and the layer was put at the interface by hand. The potentials have no explicit long-range electrostatics. PET-MAD's energies favour large dipoles more than r²SCAN's do, so it probably exaggerates differences between layers. The slab's free faces can set its gap. The melt's height is fixed by an assumed volume for each oxide, which the added thickness mostly repeats.", "note": "This is one small glass. Its step scatters from glass to glass by 0.6 to 1.2 V, depending on the layer, so only the mean of many is a prediction. A state's shares are as the DFT code divides it among the atoms, and another division would give other shares.", "zero_of_the_shifts": "The blank only adds HfO₂ to HfO₂, which should shift nothing, yet its vacuum step lies 0.26 ± 0.05 V from that of the stack with no layer, for an unknown cause. So the zero of these shifts is unsure by about that much, and those from the blank were mostly more negative than the measured ones.", "threshold_shift_of_all_cells_V": {"mean": -1.043, "standard_error": 0.072, "cells": 125, "mean_from_the_stack_with_no_layer": -0.776}, "r2SCAN": {"vacuum_step_hafnia_less_silica_eV": -0.722, "slab_gap_eV": 3.345, "highest_filled_state_shares": {"Si": 0.0, "O": 0.93, "Hf": 0.05, "Tl": 0.01, "Sc": 0.0}, "lowest_empty_state_shares": {"Si": 0.02, "O": 0.28, "Hf": 0.01, "Tl": 0.68, "Sc": 0.01}, "threshold_shift_V": -1.583, "largest_force_left_eV_per_angstrom": 0.253, "dopants": {"Sc": {"effective_coordination_number": 5.36, "oxygen_bond_angstrom": 2.121, "share_of_its_oxygens_on_Si": 0.4, "share_of_its_oxygens_on_Hf": 0.8}, "Tl": {"effective_coordination_number": 3.35, "oxygen_bond_angstrom": 2.625, "share_of_its_oxygens_on_Si": 0.94, "share_of_its_oxygens_on_Hf": 0.28}}, "Si_O_Si_bridges": 40, "oxygens_on_one_Si": 16, "O_O_bonds": 0}, "structure_from_the_learned_potentials": {"cell_angstrom": [10.5, 10.5, 29.0], "elements": "Si O Si Si Si O O Si O O Si O O O O O Si O Si O O O O Si O Si Si O O O O Si O O O Si Si Si O O O Si Si Si Si O Si O O O O O O Si O O Si O O O O O O O O O Si O O Si O O Hf Hf O O O O Hf O Hf O O O O O O O Hf O O O O Hf Hf O O O Hf Hf O O Hf Hf O O O Hf O O O O O O O Hf Hf O Hf O O O O O O O O Hf O Hf O Hf Hf O O Hf O Hf O Hf O Hf Hf O Tl Tl Tl O Sc O O Tl O Sc O Tl O Tl", "tags": "00010100000110000111010101100011010000111011011010101100001101001110101121222121112211121121222212212221221122112221221111221112121121122122111111111111111111", "positions_angstrom": [[4.517, 4.554, 6.197], [3.075, 4.313, 6.891], [4.161, 9.939, 6.214], [6.618, 8.593, 11.792], [8.043, 7.101, 6.28], [3.994, 0.763, 10.292], [4.951, 3.144, 5.541], [3.866, 0.668, 8.695], [1.1, 3.578, 8.557], [8.564, 9.489, 8.646], [5.426, 1.963, 6.558], [10.354, 10.034, 10.602], [7.599, 5.566, 15.549], [9.339, 2.092, 8.286], [1.422, 2.11, 6.45], [8.844, 5.83, 5.683], [1.598, 0.598, 7.031], [6.225, 9.426, 13.124], [3.639, 0.934, 11.864], [7.999, 9.095, 11.186], [9.036, 8.365, 6.342], [1.877, 4.394, 12.739], [6.899, 2.22, 7.123], [9.954, 7.614, 16.296], [2.257, 0.732, 8.509], [5.303, 6.796, 10.997], [8.826, 10.114, 10.184], [7.51, 6.721, 7.778], [4.508, 1.939, 7.912], [8.569, 0.456, 6.389], [4.735, 0.164, 14.998], [9.477, 2.059, 14.286], [5.689, 4.797, 7.304], [3.004, 2.903, 14.683], [2.621, 10.382, 5.995], [6.006, 6.187, 8.076], [9.541, 4.578, 6.399], [8.461, 1.982, 6.904], [5.363, 8.448, 10.73], [5.73, 6.012, 9.638], [9.313, 0.711, 15.14], [9.264, 9.726, 7.178], [1.911, 2.984, 13.465], [3.06, 3.404, 16.248], [1.624, 3.633, 7.004], [9.55, 4.234, 17.118], [8.514, 2.429, 11.323], [5.227, 0.574, 5.743], [6.635, 6.945, 12.047], [0.638, 4.596, 6.14], [8.514, 3.244, 14.882], [5.017, 7.252, 7.356], [0.528, 2.534, 14.184], [4.969, 10.383, 13.475], [9.304, 4.631, 8.033], [4.519, 5.859, 5.206], [5.155, 7.275, 5.729], [0.322, 10.137, 7.223], [9.095, 1.797, 12.722], [3.576, 9.97, 12.63], [6.736, 7.377, 5.345], [7.144, 7.878, 20.202], [4.384, 8.617, 5.308], [4.37, 9.854, 7.854], [4.014, 6.174, 11.635], [9.732, 3.296, 10.495], [8.197, 4.218, 16.177], [8.979, 3.137, 5.882], [1.683, 3.028, 17.074], [10.008, 3.449, 8.918], [2.401, 1.871, 12.29], [7.416, 3.524, 11.662], [3.711, 2.919, 22.274], [1.876, 6.176, 19.794], [8.955, 1.508, 21.788], [3.714, 1.546, 23.748], [1.964, 4.036, 21.971], [0.199, 8.988, 16.874], [0.213, 2.922, 22.269], [5.573, 0.844, 18.282], [5.161, 0.286, 20.146], [1.945, 6.982, 17.981], [5.46, 1.508, 21.788], [3.709, 6.806, 23.719], [3.464, 8.943, 17.146], [8.765, 1.321, 17.989], [7.201, 3.597, 17.327], [1.966, 9.293, 21.96], [5.698, 3.0, 18.535], [2.538, 0.689, 17.77], [7.212, 4.367, 23.792], [10.296, 5.562, 19.249], [3.708, 4.364, 23.794], [0.215, 8.176, 22.24], [5.46, 5.514, 23.357], [8.96, 4.034, 21.977], [0.734, 0.354, 19.429], [3.718, 9.602, 23.778], [8.965, 0.252, 23.365], [8.992, 0.594, 19.796], [5.46, 4.034, 21.982], [0.214, 4.367, 23.786], [7.215, 8.173, 22.244], [4.287, 0.232, 16.903], [0.211, 6.806, 23.712], [5.457, 6.761, 21.766], [0.472, 7.979, 20.069], [8.987, 7.3, 19.468], [5.469, 9.291, 21.963], [1.964, 6.766, 21.761], [7.713, 5.544, 19.476], [3.759, 6.963, 19.985], [7.209, 1.548, 23.749], [0.216, 9.604, 23.778], [0.214, 1.548, 23.739], [8.883, 3.968, 19.085], [3.716, 8.174, 22.241], [7.209, 6.807, 23.72], [8.786, 10.143, 16.866], [3.541, 9.641, 19.831], [8.819, 7.16, 17.441], [4.339, 2.615, 16.884], [8.956, 6.763, 21.762], [7.218, 9.603, 23.783], [7.254, 2.903, 20.001], [3.867, 2.175, 19.926], [4.993, 4.685, 19.024], [1.963, 5.514, 23.35], [8.974, 9.35, 18.831], [7.209, 2.92, 22.275], [10.411, 2.781, 19.99], [5.724, 6.41, 19.664], [8.962, 5.514, 23.352], [7.118, 0.105, 20.313], [2.069, 4.319, 19.161], [5.467, 0.252, 23.367], [1.968, 1.51, 21.786], [6.884, 7.49, 16.12], [8.964, 9.291, 21.96], [1.967, 0.252, 23.364], [5.757, 7.09, 17.777], [1.873, 2.201, 19.101], [1.865, 9.346, 18.619], [5.107, 7.272, 15.314], [1.616, 8.742, 9.974], [8.858, 5.482, 12.715], [2.57, 6.592, 13.678], [8.143, 1.092, 10.434], [3.903, 6.974, 16.875], [6.954, 9.478, 16.586], [3.037, 5.041, 16.315], [5.78, 3.873, 13.46], [8.869, 8.244, 15.225], [1.004, 5.084, 17.255], [0.356, 6.389, 15.819], [10.399, 9.47, 13.447], [5.05, 1.334, 12.633], [3.12, 4.185, 10.576]]}, "structure_after_r2SCAN": {"cell_angstrom": [10.5, 10.5, 29.0], "elements": "Si O Si Si Si O O Si O O Si O O O O O Si O Si O O O O Si O Si Si O O O O Si O O O Si Si Si O O O Si Si Si Si O Si O O O O O O Si O O Si O O O O O O O O O Si O O Si O O Hf Hf O O O O Hf O Hf O O O O O O O Hf O O O O Hf Hf O O O Hf Hf O O Hf Hf O O O Hf O O O O O O O Hf Hf O Hf O O O O O O O O Hf O Hf O Hf Hf O O Hf O Hf O Hf O Hf Hf O Tl Tl Tl O Sc O O Tl O Sc O Tl O Tl", "tags": "00010100000110000111010101100011010000111011011010101100001101001110101121222121112211121121222212212221221122112221221111221112121121122122111111111111111111", "positions_angstrom": [[4.517, 4.554, 6.197], [3.075, 4.313, 6.891], [4.161, 9.939, 6.214], [6.972, 8.444, 11.799], [8.043, 7.101, 6.28], [4.094, 0.648, 10.273], [4.951, 3.144, 5.541], [3.866, 0.668, 8.695], [1.1, 3.578, 8.557], [8.564, 9.489, 8.646], [5.426, 1.963, 6.558], [10.558, 10.085, 10.382], [7.924, 5.212, 15.597], [9.339, 2.092, 8.286], [1.422, 2.11, 6.45], [8.844, 5.83, 5.683], [1.598, 0.598, 7.031], [6.613, 9.284, 13.134], [3.983, 0.827, 11.877], [8.324, 8.979, 11.168], [9.036, 8.365, 6.342], [2.238, 4.303, 12.884], [6.899, 2.22, 7.123], [10.316, 7.244, 15.944], [2.257, 0.732, 8.509], [5.606, 6.659, 11.081], [8.989, 10.09, 10.149], [7.51, 6.721, 7.778], [4.508, 1.939, 7.912], [8.569, 0.456, 6.389], [5.315, 0.174, 14.953], [9.887, 1.87, 14.205], [5.689, 4.797, 7.304], [3.448, 2.706, 14.697], [2.621, 10.382, 5.995], [6.006, 6.187, 8.076], [9.541, 4.578, 6.399], [8.461, 1.982, 6.904], [5.644, 8.311, 10.827], [5.813, 5.945, 9.634], [9.726, 0.49, 15.009], [9.264, 9.726, 7.178], [2.313, 2.858, 13.526], [3.591, 3.229, 16.245], [1.624, 3.633, 7.004], [10.052, 3.998, 17.034], [8.677, 2.352, 11.37], [5.227, 0.574, 5.743], [7.02, 6.793, 12.006], [0.638, 4.596, 6.14], [8.914, 2.992, 14.865], [5.017, 7.252, 7.356], [0.938, 2.344, 14.202], [5.405, 10.311, 13.436], [9.304, 4.631, 8.033], [4.519, 5.859, 5.206], [5.155, 7.275, 5.729], [0.322, 10.137, 7.223], [9.479, 1.71, 12.649], [3.946, 9.9, 12.712], [6.736, 7.377, 5.345], [7.882, 7.639, 20.089], [4.384, 8.617, 5.308], [4.37, 9.854, 7.854], [4.407, 5.975, 11.824], [9.796, 3.284, 10.489], [8.647, 3.916, 16.183], [8.979, 3.137, 5.882], [2.233, 2.813, 17.079], [10.008, 3.449, 8.918], [2.797, 1.817, 12.304], [7.563, 3.387, 11.794], [4.45, 2.604, 22.199], [2.575, 5.995, 19.701], [9.693, 1.193, 21.714], [4.452, 1.232, 23.673], [2.703, 3.722, 21.897], [0.426, 8.748, 16.154], [0.951, 2.607, 22.194], [6.284, 0.651, 18.218], [6.121, -0.019, 20.091], [2.613, 6.942, 17.945], [6.199, 1.193, 21.713], [4.448, 6.491, 23.644], [4.185, 8.83, 17.143], [9.538, 1.126, 17.993], [7.766, 3.248, 17.378], [2.705, 8.978, 21.885], [6.219, 2.808, 18.622], [3.218, 0.505, 17.817], [7.951, 4.052, 23.718], [10.965, 5.322, 19.046], [4.447, 4.049, 23.719], [0.954, 7.862, 22.165], [6.199, 5.2, 23.283], [9.699, 3.719, 21.902], [1.524, 0.06, 19.499], [4.456, 9.288, 23.703], [9.703, -0.063, 23.291], [9.924, 0.31, 19.729], [6.198, 3.72, 21.907], [0.953, 4.052, 23.712], [7.953, 7.858, 22.169], [4.939, 0.153, 16.866], [0.95, 6.492, 23.637], [6.196, 6.447, 21.691], [1.15, 7.659, 20.039], [9.695, 7.049, 19.294], [6.208, 8.976, 21.888], [2.703, 6.451, 21.687], [8.38, 5.299, 19.339], [4.435, 6.896, 19.945], [7.948, 1.234, 23.674], [0.955, 9.289, 23.703], [0.952, 1.233, 23.664], [9.464, 3.662, 19.01], [4.455, 7.859, 22.167], [7.948, 6.492, 23.646], [9.393, 9.972, 16.801], [4.392, 9.482, 19.877], [9.348, 6.941, 17.255], [4.887, 2.463, 16.891], [9.695, 6.448, 21.688], [7.957, 9.288, 23.708], [7.866, 2.652, 19.977], [4.569, 2.058, 19.897], [5.617, 4.558, 18.997], [2.702, 5.2, 23.276], [9.834, 9.09, 18.651], [7.948, 2.605, 22.2], [11.108, 2.505, 19.912], [6.398, 6.255, 19.555], [9.7, 5.199, 23.278], [8.018, -0.212, 20.222], [2.75, 4.137, 19.096], [6.206, -0.063, 23.292], [2.706, 1.195, 21.712], [7.385, 7.221, 15.947], [9.703, 8.977, 21.886], [2.706, -0.062, 23.289], [6.309, 6.892, 17.661], [2.565, 2.034, 19.096], [2.816, 9.131, 18.769], [5.591, 7.084, 15.188], [1.708, 8.634, 9.959], [9.309, 5.391, 12.908], [2.952, 6.517, 13.759], [8.264, 1.024, 10.484], [4.456, 6.815, 16.792], [7.649, 9.196, 16.429], [3.568, 4.859, 16.294], [6.082, 3.859, 13.588], [9.207, 7.434, 14.741], [1.486, 4.85, 17.2], [0.885, 6.077, 15.715], [10.761, 9.272, 13.442], [5.463, 1.195, 12.498], [3.245, 4.204, 10.613]]}, "run_times": ["melt and quench of 2 cells with the learned potential PET-MAD, 64 runs (158 atoms): 2,250 to 5,019 s each on 4 vCPUs (AMD EPYC, Intel Xeon).", "r²SCAN relaxation, 125 runs (158 atoms): 89 to 966 s each on 16 vCPUs (AMD EPYC, Intel Xeon).", "HSE06 single point, 4 runs (158 atoms): 521 to 695 s each on 16 vCPUs (AMD EPYC, Intel Xeon)."]}